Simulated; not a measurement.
{"formula": "BaCaGaGeN", "space_group": "P2_1/m", "property": "electric field gradients and quadrupole couplings", "method": {"name": "r²SCAN", "program": "dft", "known_error": "These runs use's own PAW data, which differ from the ground state's."}, "notes": ["The gradients are for atoms at rest. Vzz is the tensor's principal value of largest size. A coupling is the size of eQVzz/h, for the isotope's tabulated quadrupole moment Q (Stone, IAEA, INDC(NDS)-0833, 2021)."], "caution": "Some of these results are doubtful; see the notes after them.", "structure": {"cell": {"a": 6.963, "b": 4.037, "c": 8.703, "beta": 108.2}, "sites": [["Ba", "2e", 0.2128, 0.25, 0.4625], ["Ca", "2e", 0.1743, 0.25, 0.8783], ["Ga", "2e", 0.5385, 0.25, 0.2136], ["Ge", "2e", 0.6725, 0.25, 0.8224], ["N", "2e", 0.8237, 0.25, 0.3041]], "relaxed_in": "r²SCAN", "starting_structure": "a calculated one from the Open Quantum Materials Database"}, "values": {"sites": {"Ba": {"Vzz_1e21_V_per_m2": 6.28, "asymmetry": 0.76, "isotope": "137Ba", "quadrupole_coupling_size_MHz": 35.8, "highest_NQR_line_MHz": 19.6}, "Ca": {"Vzz_1e21_V_per_m2": 2.95, "asymmetry": 0.73, "isotope": "43Ca", "quadrupole_coupling_size_MHz": 2.91, "highest_NQR_line_MHz": 0.588}, "Ga": {"Vzz_1e21_V_per_m2": 17.2, "asymmetry": 0.48, "Vzz_axis": "along c", "isotope": "69Ga", "quadrupole_coupling_size_MHz": 71.0, "highest_NQR_line_MHz": 36.8}, "Ge": {"Vzz_1e21_V_per_m2": -4.16, "asymmetry": 0.24, "isotope": "73Ge", "quadrupole_coupling_size_MHz": 19.7, "highest_NQR_line_MHz": 3.27}, "N": {"Vzz_1e21_V_per_m2": 2.14, "asymmetry": 0.75, "isotope": "14N", "quadrupole_coupling_size_MHz": 1.06, "highest_NQR_line_MHz": 0.989}}}, "ground_state": {"method": "r²SCAN", "program": "dft", "energy_above_hull_meV_per_atom": 61, "magnetic_order": "none"}, "notes_on_the_results": {"notes": ["By Löwdin's projections in the DFT code, Ga's p orbital along the axis of Vzz holds 0.57 electrons, and the two across it 0.69 each on average. These counts move charge from anions to cations, so they compare only between sites with like neighbours, and to about 0.03 electron. In our tests an imbalance of under 0.2 electron followed the gradient poorly.", "At Ba, Ca, Ge and N, a coarser mesh of k-points may change the gradient by up to a quarter, or by 0.04 × 10²¹ V/m² where it is small.", "The remaining notes are on the crystal's structure and ground state.", "The ground state's bands, in r²SCAN, touch or overlap only slightly, and that functional can close a real gap."]}, "run_times": {"this_property": ["r²SCAN single point with electric field gradients (10 atoms, 1,600 k-points): 24 s on 16 vCPUs (Intel Xeon).", "r²SCAN single point with electric field gradients on a coarser k-mesh as a check (10 atoms, 770 k-points): 1.8 min on 4 vCPUs (Intel Xeon).", "r²SCAN single point (10 atoms, 360 k-points): 18 s on 16 vCPUs (AMD EPYC).", "Together these used 19 vCPU-minutes."]}}